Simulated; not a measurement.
{"formula": "RaZnAm2O5", "space_group": "I4/mcm", "property": "magnetic ground state among collinear orders", "method": {"name": "r²SCAN", "program": "dft", "known_error": "On compounds of Ce, Yb and the actinides in our tests, it told rightly whether a magnet has a net moment or is an antiferromagnet in 29 of 41, and gave moments to 30 of 43 that have no magnetic order."}, "notes": ["The moments are spins alone, and a site's is that within a sphere whose radius is about 0.4 of its atom's shortest bond.", "A label such as O1 counts that element's sites, in the structure's order.", "The values with spin–orbit coupling rest on a further run, with no atom moved and the spins started along c. All the others leave it out.", "Nearly all the compounds of Am and Ra from which the hull is built are copies of like elements' compounds, so a missing competing phase is likelier than usual.", "A partly filled 5f shell has several states in r²SCAN, and a calculation can end in one that is up to 0.1 eV per atom above the lowest, with another gap and another ranking of the magnetic orders. In our tests against measurement, r²SCAN bound trivalent americium too weakly, by about 0.8 eV for each Am atom, and tetravalent by 0.4. So it can make americium divalent where it really isn't.", "The moments on americium are the spins alone, without the orbital moment. In trivalent americium, the usual kind, the orbital moment cancels the spin, so americium may really have no moment.", "r²SCAN puts the filled 5f levels of americium too high and the empty ones too low, so the real gap may be much wider than r²SCAN's, as it was by 1.5 to 2 eV in our tests of three dioxides.", "With spin–orbit coupling a gap in r²SCAN is usually too narrow, so it needn't be nearer the real one than the gap without."], "caution": "Some of these results are doubtful; see the notes after them.", "structure": {"cell": {"a": 6.754, "c": 11.73}, "sites": [["Ra", "4a", 0, 0, 0.25], ["Zn", "4b", 0, 0.5, 0.25], ["Am", "8h", 0.1765, 0.6765, 0], ["O", "4c", 0, 0, 0], ["O", "16l", 0.1443, 0.6443, 0.3693]], "relaxed_in": "r²SCAN", "starting_structure": "a guess, made by putting other elements into another crystal's structure, with its cell estimated from like compounds, by learned potentials and a fit to DFT's volumes"}, "values": {"magnetic_order": "ferromagnetic", "kind_of_order_is_decided_in_this_method": false, "net_moment_μB_per_formula_unit": 12.0, "magnetisation_T": 1.05, "site_moments_μB": {"Am": 5.38, "O1": -0.06, "O2": -0.03}, "with_spin_orbit": {"sizes_of_spin_moments_μB": {"Am": 5.19}, "net_spin_moment_μB_per_formula_unit": 11.66}, "without_it_on_the_same_k_points": {"sizes_of_spin_moments_μB": {"Am": 5.38}, "net_spin_moment_μB_per_formula_unit": 12.0}, "list_of_orders_from_another_structure_or_filling": [{"order": "parallel spins", "energy_meV_per_magnetic_atom": 0}, {"order": "spins opposed in none of the Am–Am pairs at 3.38 Å, none at 3.51 Å, none at 4.97 Å and all at 6.03 Å", "energy_meV_per_magnetic_atom": 0.8}, {"order": "spins opposed in all of the Am–Am pairs at 3.38 Å, half at 3.51 Å, all at 4.97 Å and none at 6.03 Å", "energy_meV_per_magnetic_atom": 1.6}, {"order": "spins opposed in all of the Am–Am pairs at 3.38 Å, half at 3.51 Å, all at 4.97 Å and all at 6.03 Å", "energy_meV_per_magnetic_atom": 1.9}]}, "ground_state": {"method": "r²SCAN", "program": "dft", "energy_above_hull_meV_per_atom": 45}, "notes_on_the_results": {"notes": ["By their coarse meshes of k-points, the list's energies can be several meV off.", "The runs in the list of orders had another structure, spin state or filling of the orbitals than the ground state, so their energies don't measure the coupling of its spins.", "Another structure of this formula, one built by analogy with a form of BaSm₂ZnO₅, in space group Pnma, lies 27 meV per atom below the crystal.", "The magnetic order is undecided, since an order that lay near or below parallel spins in rougher runs has no final run on this structure. The values are for the lowest that has one. The pairs that O bridges at over 140° are Am–O–Am at 4.98 Å (180°).", "This is the lowest state found from ten collinear starts. The list's distances and energies, per Am, are from rougher runs with fewer k-points, on the structure to which parallel spins first relaxed. With the two compared states relaxed and with the full k-points, the best other state (spins opposed in half of the pairs at 3.38 Å, half at 3.51 Å, half at 4.97 Å and half at 6.03 Å) lies 8.2 meV per Am higher. The gap depends on the magnetic order: on the k-points of the final runs in r²SCAN, an order with opposed spins at +8.2 meV per Am has a gap about 0.3 eV wider than the given order's. The list leaves out further states, from +10.9 up.", "Parallel spins gain 24 meV per Am by a distortion that changes the crystal's symmetry, to which an opposed order led. Much of that gain may come from another filling of the f orbitals, and not from the atoms' moves.", "A distortion to a lower symmetry shifts atoms by up to 0.06 Å, which is averaged out in the structure that is given. Before that averaging, Am has 8 O at 2.30 to 2.72 Å.", "Another order, which lay 0.8 meV per Am above parallel spins in the rougher runs, has no final run on this state's structure. So their lead may be smaller."]}}